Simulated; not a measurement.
{"formula": "Co2FeGe", "space_group": "Fm-3m", "property": "pair of antisites", "of": {"defect": "Co and Fe on each other's sites", "charge": 0}, "method": {"name": "r²SCAN supercell, relaxed in a fixed cell", "program": "dft", "known_error": "It wasn't checked against measurement; in seven tests a larger cell changed it by up to 0.34 eV, and may change it by more where the two atoms aren't neighbours or leave their sites."}, "notes": ["Those differ slightly, which adds to the error of any difference between the runs, and can by itself fail a check.", "Two nearby atoms of unlike elements, from among Co, Fe and Ge, were exchanged in a ferromagnetic supercell of 64 atoms that repeats every 9.9 Å, and all atoms were relaxed in the fixed cell.", "The remaining notes are on the crystal's structure and ground state.", "r²SCAN can give a metal moments that are too large, or that the real one lacks, and can choose the wrong order."], "values": {"energy_to_exchange_two_nearby_atoms_eV": 0.9}, "structure": {"cell": {"a": 5.703}, "sites": [["Co", "8c", 0.25, 0.25, 0.25], ["Fe", "4a", 0, 0, 0], ["Ge", "4b", 0.5, 0.5, 0.5]], "relaxed_in": "r²SCAN", "starting_structure": "a calculated one from the Materials Project"}, "ground_state": {"method": "r²SCAN", "program": "dft", "energy_above_hull_meV_per_atom": 0, "magnetic_order": "ferromagnetic"}, "notes_on_the_results": {"notes": ["The cheapest pair is Co–Fe (2.47 Å), whose exchange takes 0.90 eV.", "The mean distance to the atoms that were nearest to each site goes from 2.47 to 2.45 Å with Fe on Co's site (3 Fe, 1 Co and 4 Ge) and from 2.47 to 2.49 Å with Co on Fe's site (1 Fe and 7 Co).", "The exchanged atoms' moments: Fe +2.1 μB, against +3.1 on its own site; Co +1.6 μB, against +1.5 on its own site. Each is counted in a sphere whose size follows the atom's shortest bond, so part of a change can come from that. It changes the crystal's net moment by −3.99 μB.", "A learned potential (PET-OMat) gave DFT its first guesses, and found no other low minimum by pushing the atoms around this pair, leaving aside any in which it goes back. Also relaxed: Fe–Ge (2.85 Å), 0.33 eV higher. A further pair was relaxed only with that potential, which puts Co–Ge (2.47 Å) higher, though it can misrank them."]}, "run_times": {"this_property": ["The learned potential PET-OMat, relaxations of a supercell with an antisite pair (64 atoms, 3 defect positions): 19 s on 16 vCPUs (Intel Xeon).", "r²SCAN relaxation in a fixed cell, 3 runs (64 atoms, 3×3×3 k-mesh, spin-polarised): from 1.8 min (4 steps) to 2.0 min (5 steps) on 16 vCPUs (AMD EPYC), summing to 5.6 min.", "r²SCAN single point, 3 runs (64 atoms, spin-polarised): from 54 s (3×3×3 k-mesh) to 8.0 min (6×6×6 k-mesh) on 16 vCPUs (AMD EPYC), summing to 11 min.", "r²SCAN single point, 2 runs (4 atoms, spin-polarised): 6 s (432 k-points) and 11 s (3,456 k-points) on 4 vCPUs (AMD EPYC).", "r²SCAN single point, with its SCF unconverged (64 atoms, 3×3×3 k-mesh, spin-polarised): 13 min on 16 vCPUs (AMD EPYC).", "r²SCAN single point (64 atoms, 3×3×3 k-mesh, spin-polarised): 18 min on 32 vCPUs (AMD EPYC).", "Together these used 18 vCPU-hours.", "Its runs, timed or not, include those on the perfect crystal."]}}